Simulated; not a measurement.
{"formula": "Cs2Sc2ZrTe6", "space_group": "C2/m", "property": "refractive index and optical absorption", "method": {"name": "r²SCAN with spin–orbit coupling, by independent particles, with the shift that would give HSE06's gap without the coupling, and without excitons, local fields or phonons", "program": "dft", "known_error": "In our tests it missed 15 measured gaps of compounds of Tl, Pb or Bi by 0.4 eV on average, mostly too low, and eight refractive indices were 4% too high."}, "notes": ["Each transition is smeared by 0.1 eV, which limits how well an onset is placed.", "The onsets share the error of HSE06's gap. In our tests on 150 semiconductors to which it gave 1 to 4 eV, HSE06 missed the measured gap by 0.3 eV on average, and was up to about 1 eV too narrow in ionic ones.", "The remaining notes are on the crystal's structure and ground state.", "Without spin–orbit coupling, a narrow gap in r²SCAN+rVV10 of a compound of Sb, Te, Hg or Tl can be too wide as well as too narrow.", "With spin–orbit coupling a gap in r²SCAN+rVV10 is usually too narrow, so it needn't be nearer the real one than the gap without."], "values": {"refractive_index_at_long_wavelengths": 2.85, "electronic_permittivity": 8.12, "refractive_index_at_589_nm": 3.23, "refractive_index_at_589_nm_by_polarisation": {"perpendicular to the ab plane": 2.96, "along a": 3.4, "along b": 3.4}, "birefringence_at_long_wavelengths": 0.475, "birefringence_at_589_nm": 0.444, "abbe_number": null, "onset_of_direct_absorption_at_1_per_μm_eV": 1.25, "onset_above_band_gap_eV": 0.52, "onset_of_direct_absorption_at_10_per_μm_eV": 1.77, "direct_absorption_at_589_nm_per_μm": 22, "efficiency_of_an_ideal_solar_cell_0.5_μm_thick_by_direct_absorption_percent": 15.1}, "structure": {"cell": {"a": 7.243, "b": 12.564, "c": 9.372, "beta": 105.09}, "sites": [["Cs", "4g", 0, 0.1664, 0], ["Sc", "4h", 0, 0.332, 0.5], ["Zr", "2c", 0, 0, 0.5], ["Te", "4i", 0.2735, 0, 0.3172], ["Te", "8j", 0.2297, 0.1641, 0.6839]], "relaxed_in": "r²SCAN+rVV10", "starting_structure": "a calculated one from the Alexandria database"}, "ground_state": {"method": "r²SCAN+rVV10", "program": "dft", "energy_above_hull_meV_per_atom": 0, "magnetic_order": "none"}, "notes_on_the_results": {"notes": ["Every transition is moved up by 0.38 eV, which without the coupling would make the least direct gap 1.53 eV, as in HSE06. The coupling narrows r²SCAN's least direct gap by 0.31 eV, to 0.83 eV, which the shift makes 1.22 eV. It narrows r²SCAN's band gap by 0.30 eV, and the same change turns the 1.02 eV in HSE06 into 0.72 eV.", "Some polarisation reaches 1 per μm at 1.23 eV, and at 1.81 eV all of them do, a spread of 0.59 eV. The first polarisation lies along b and the last perpendicular to the ab plane, 90° apart.", "Up to 8 eV, the mean ε₂, smoothed by 0.1 eV, has peaks of 7.6 at 2.4 eV, 7.7 at 4.1 eV and 5.7 at 7.1 eV.", "Light of 589 nm lies above the direct gap, so the index there is the real part of a complex one, which we haven't tested and which can change fast with the wavelength. The mean index doesn't rise from 656 nm to 486, where it is 3.41 and 2.61, so it has no Abbe number.", "Sunlight (AM1.5G) offers 59.4 mA/cm² above the band gap of 0.72 eV, of which a film 500 nm thick on a mirror, with no reflection at its front, absorbs 37.8 by direct transitions. With only the radiative loss of a perfect absorber with that gap, a film's efficiency would be 15.1%. With so indirect a gap a real film also absorbs with a phonon's help, as silicon does, and could be far more efficient.", "Without the coupling, by the same functional and shift, absorption would reach 1 per μm at 1.53 eV, which is 0.51 eV above its band gap of 1.02 eV; the spread between polarisations would be 0.58 eV; at 589 nm the absorption would be 16 per μm and the index 3.37; a film's efficiency would be 18.3%."]}, "run_times": {"this_property": ["r²SCAN single point, 2 runs (11 atoms): 16 s (24 k-points) and 35 s (100 k-points) on 4 vCPUs (Intel Xeon).", "r²SCAN single point with band energies, 3 runs (11 atoms, 75 k-points): from 8 s (bands at 34 k-points) to 17 s (bands at 117 k-points) on 16 vCPUs (AMD EPYC), summing to 36 s.", "HSE06 single point with band energies (11 atoms, 45 k-points, bands at 6 k-points): 47 s on 32 vCPUs (Intel Xeon).", "r²SCAN+SOC single point with band energies (11 atoms, 40 k-points, with a search for the band edges over many further k-points): 41 s on 16 vCPUs (Intel Xeon).", "r²SCAN+SOC single point with independent-particle optics (11 atoms, 80 k-points, 640-point k-mesh for the optics, 318 bands): 5.8 min on 16 vCPUs (AMD EPYC).", "r²SCAN single point with independent-particle optics (11 atoms, 80 k-points, 640-point k-mesh for the optics, 159 bands): 50 s on 16 vCPUs (AMD EPYC).", "r²SCAN single point with independent-particle optics (11 atoms, 80 k-points, 159 bands, k·p interpolation between the k-points): 2.8 min on 4 vCPUs (Intel Xeon).", "Together these used 2.8 vCPU-hours."]}}